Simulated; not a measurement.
{"material": "amorphous Si₅₈Ca₂₃B₁₂Al₇ oxide", "family": "silicate glasses and oxynitrides", "design": {"base": "Si", "second": "Ca", "second_percent": 23, "third": "Al", "third_percent": 7, "fourth": "B", "fourth_percent": 12, "nitrogen": 0}, "nominal_atomic_percent": {"Al": 2.62, "B": 4.49, "Ca": 8.6, "O": 62.62, "Si": 21.68}, "method": "One cell of this glass, which learned potentials quenched from the melt and DFT then relaxed. One cell's values scatter about the glass's. Springs kept the hot anions from pairing. So fast a quench leaves more disorder than a real glass has, and the composition may really crystallise or unmix. VASP then calculated the cells in r²SCAN+rVV10 at one k-point, without spin. A cell counts as relaxed if no force is over 0.15 eV/Å. A learned potential proposes how the ions follow a strain or a field, and directions in which it slides are pinned. That can leave one cell's modulus a fifth too high. The moduli are Voigt's averages, an upper bound. Neighbours are counted within 1.32 times the cation's usual distance to its three nearest anions, and their means are over the cations. The mean bond length averages each kind of bond's median. The formation energy is from the elements' crystals and molecules, whose runs had their own cutoff and k-meshes, with no correction. The electrons' responses are plain r²SCAN's. The spectrum is of independent electrons on a finer mesh, with the empty bands raised by HSE06's shift. Tauc's line is fitted where α is 30,000 to 200,000 per cm, and no gap is given where it ends well below the cells' lowest transitions. The index is at 633 nm, from ε∞ in a finite field, with that spectrum's dispersion.", "check_against_measurements": {"summary": "Against measurements on dense films and bulk glasses of oxides and oxynitrides, this method's mean error, and its root-mean-square error in a change, were: density 1% low and 5% (45 cases); Young's modulus 18% low and 21% (29 cases); index 1% high and 3% (34 cases); dielectric constant κ 3% low and 37% (76 cases); Tauc gap 13% low and 23% (31 cases, and 1 with no value). Over amorphous materials of all sorts, they were 1% high and 2% for 50 bond lengths, and 1% high and 13% for 53 coordination numbers. No formation energy or thermal conductivity was compared.", "properties": {"density": {"bar": "met", "least_change_taken_as_resolved": "12%"}, "Young's modulus": {"bar": "missed, with an error in a change of 21% (23% among films), against a bar of 11% and 64% for predicting no change", "least_change_taken_as_resolved": "26%"}, "refractive index": {"bar": "missed, with an error in a change of 4.1% among films, against a bar of 3.5% and 19% for predicting no change", "least_change_taken_as_resolved": "7%"}, "dielectric constant κ": {"bar": "missed, with an error in a change of 37% (45% among films), against a bar of 15% and 90% for predicting no change", "least_change_taken_as_resolved": "57%"}, "Tauc gap": {"bar": "missed, with an error in a change of 23%, against a bar of 9% and 39% for predicting no change", "least_change_taken_as_resolved": "26%"}, "mean bond length": {"bar": "missed, with an error in a change of 2.7% among films, against a bar of 2% and 22% for predicting no change", "least_change_taken_as_resolved": "4%"}, "mean coordination number": {"bar": "missed, with an error in a change of 13% (15% among films), against a bar of 10% and 69% for predicting no change", "least_change_taken_as_resolved": "17%"}}}, "atoms_in_the_cell": {"Al": 2, "B": 4, "Ca": 9, "O": 62, "Si": 22}, "density_g_per_cm3": 2.569, "youngs_modulus_gpa": 73.718, "mean_coordination": 4.432, "mean_bond_length_angstrom": 1.873, "formation_energy_ev_per_atom": -3.045, "static_dielectric_constant": 6.511, "refractive_index": 1.567, "tauc_gap_ev": 6.758, "bulk_modulus_gpa": 47.294, "shear_modulus_gpa": 29.72, "electronic_dielectric_constant": 2.424, "hse06_gap_between_levels_at_gamma_ev": 5.445, "failures": [], "structure_from_the_learned_potential": {"cubic_cell_side_angstrom": 11.066, "positions_angstrom": {"Al": [[7.44, 10.741, 10.845], [0.366, 3.512, 6.332]], "B": [[3.479, 10.602, 1.061], [7.572, 7.692, 2.423], [5.846, 1.413, 6.261], [7.913, 5.235, 9.369]], "Ca": [[0.711, 6.425, 10.119], [8.643, 1.605, 7.976], [4.236, 7.985, 2.869], [4.024, 1.827, 9.462], [2.454, 4.679, 4.42], [5.806, 4.041, 7.299], [1.331, 10.612, 8.899], [10.267, 7.688, 3.847], [4.801, 5.085, 10.634]], "O": [[1.214, 2.72, 4.957], [3.054, 7.047, 5.211], [1.837, 4.435, 6.751], [9.634, 1.331, 1.419], [7.939, 6.986, 3.691], [1.152, 4.342, 9.22], [10.817, 0.129, 10.315], [8.774, 8.475, 2.209], [7.608, 10.499, 3.94], [3.397, 5.782, 2.633], [10.876, 2.583, 7.719], [2.87, 6.089, 11.058], [6.607, 4.603, 3.929], [9.762, 7.206, 0.14], [3.638, 9.476, 4.949], [5.625, 6.911, 4.725], [0.938, 5.203, 1.377], [0.777, 10.815, 6.677], [10.941, 9.187, 1.467], [7.988, 3.484, 7.106], [1.077, 0.228, 4.011], [9.538, 1.258, 4.115], [6.908, 10.977, 1.418], [8.667, 9.517, 10.829], [3.838, 4.111, 8.664], [8.873, 5.55, 8.395], [8.318, 1.097, 10.237], [7.715, 5.825, 6.016], [6.102, 10.214, 9.878], [5.144, 2.627, 2.844], [5.701, 1.833, 7.519], [7.786, 2.622, 2.893], [4.736, 6.954, 7.225], [8.389, 0.291, 6.338], [6.601, 5.098, 9.177], [1.12, 8.785, 5.028], [4.37, 4.807, 5.677], [3.546, 10.692, 9.463], [2.709, 8.658, 7.311], [4.344, 8.16, 9.454], [8.435, 5.027, 10.658], [0.385, 5.669, 3.812], [2.184, 10.33, 1.375], [2.533, 2.367, 2.741], [4.07, 3.198, 0.492], [1.839, 1.822, 9.23], [4.264, 9.522, 0.641], [5.076, 10.568, 3.305], [10.005, 9.898, 4.788], [6.419, 8.564, 2.572], [4.0, 0.78, 1.165], [9.483, 5.505, 2.032], [5.471, 0.12, 5.901], [3.377, 1.069, 4.761], [7.337, 6.753, 1.319], [2.475, 6.383, 8.434], [10.164, 4.712, 6.134], [1.342, 8.611, 10.398], [6.239, 2.294, 5.202], [10.457, 2.697, 10.303], [1.977, 7.738, 1.822], [10.476, 3.322, 2.808]], "Si": [[1.971, 1.58, 4.099], [2.427, 4.721, 8.222], [9.858, 1.246, 10.863], [4.613, 9.681, 10.06], [4.412, 10.907, 4.748], [9.342, 2.139, 2.778], [10.876, 4.866, 2.557], [8.759, 4.846, 6.894], [2.562, 8.538, 5.7], [2.341, 6.111, 1.481], [7.021, 6.015, 4.571], [8.798, 0.001, 4.865], [6.59, 10.202, 2.745], [1.379, 8.991, 0.874], [3.93, 2.298, 1.796], [6.447, 2.988, 3.738], [3.575, 7.563, 8.193], [8.698, 6.078, 0.752], [9.536, 8.733, 0.789], [0.463, 10.356, 5.222], [0.567, 2.761, 9.17], [4.478, 6.366, 5.738]]}}, "structure_relaxed_by_dft": {"cubic_cell_side_angstrom": 11.016, "positions_angstrom": {"Al": [[7.368, 10.787, 10.794], [0.392, 3.463, 6.333]], "B": [[3.483, 10.577, 1.039], [7.539, 7.655, 2.433], [5.811, 1.389, 6.228], [7.922, 5.192, 9.327]], "Ca": [[0.696, 6.436, 10.041], [8.805, 1.443, 7.983], [4.19, 7.98, 2.87], [4.056, 1.826, 9.441], [2.473, 4.621, 4.4], [5.825, 3.989, 7.277], [1.32, 10.613, 8.813], [10.207, 7.583, 3.86], [4.827, 5.101, 10.6]], "O": [[1.186, 2.677, 4.94], [3.017, 6.984, 5.213], [1.855, 4.388, 6.74], [9.636, 1.231, 1.418], [7.906, 6.942, 3.706], [1.182, 4.343, 9.221], [10.575, 0.284, 9.942], [8.744, 8.442, 2.22], [7.535, 10.486, 3.899], [3.394, 5.78, 2.621], [10.887, 2.57, 7.757], [2.883, 6.11, 10.987], [6.573, 4.567, 3.829], [9.702, 7.227, 0.126], [3.585, 9.414, 4.926], [5.593, 6.868, 4.697], [0.961, 5.145, 1.344], [0.737, 10.799, 6.609], [10.877, 9.254, 1.408], [8.013, 3.349, 7.192], [1.064, 0.186, 3.943], [9.496, 1.243, 4.128], [6.81, 10.971, 1.402], [8.6, 9.57, 10.803], [3.867, 4.113, 8.649], [8.88, 5.503, 8.348], [8.183, 1.251, 10.254], [7.626, 5.648, 6.0], [6.072, 10.242, 9.791], [5.112, 2.56, 2.849], [5.57, 1.81, 7.468], [7.761, 2.566, 2.838], [4.724, 6.943, 7.196], [8.307, 0.232, 6.327], [6.606, 5.07, 9.145], [1.072, 8.714, 5.021], [4.378, 4.759, 5.666], [3.51, 10.651, 9.412], [2.675, 8.635, 7.297], [4.363, 8.133, 9.417], [8.454, 4.996, 10.618], [0.424, 5.602, 3.795], [2.193, 10.295, 1.371], [2.508, 2.348, 2.719], [4.055, 3.252, 0.51], [1.864, 1.825, 9.319], [4.273, 9.494, 0.629], [4.99, 10.499, 3.263], [9.923, 9.824, 4.745], [6.382, 8.523, 2.56], [3.988, 0.814, 1.098], [9.482, 5.515, 2.035], [5.462, 0.09, 5.839], [3.336, 1.054, 4.765], [7.308, 6.712, 1.322], [2.466, 6.364, 8.39], [10.116, 4.623, 6.084], [1.328, 8.625, 10.319], [6.262, 2.278, 5.183], [10.443, 2.784, 10.382], [1.907, 7.7, 1.8], [10.435, 3.274, 2.753]], "Si": [[1.942, 1.55, 4.069], [2.448, 4.701, 8.207], [9.751, 1.331, 10.803], [4.603, 9.661, 9.997], [4.366, 10.84, 4.726], [9.317, 2.083, 2.759], [10.859, 4.815, 2.529], [8.731, 4.728, 6.885], [2.519, 8.475, 5.688], [2.338, 6.087, 1.457], [6.972, 5.946, 4.549], [8.726, 10.996, 4.849], [6.517, 10.167, 2.715], [1.365, 8.975, 0.857], [3.908, 2.307, 1.777], [6.432, 2.945, 3.702], [3.564, 7.547, 8.169], [8.681, 6.063, 0.752], [9.469, 8.751, 0.789], [0.43, 10.291, 5.164], [0.593, 2.768, 9.227], [4.458, 6.323, 5.726]]}}, "run_times": ["melt and quench on the learned potential PET-MAD-S 1.6 (with VASP's single points, to correct its pressure), 6 runs (99 to 104 atoms): 6,591 to 7,510 s each on 4 vCPUs (AMD EPYC).", "r²SCAN+rVV10 relaxation in VASP, 6 runs (99 to 104 atoms): 354 to 1,878 s each on 16 vCPUs (AMD EPYC, Intel Xeon).", "r²SCAN response to a field in VASP, 4 runs (99 to 104 atoms): 1,113 to 4,263 s each on 16 vCPUs (AMD EPYC, Intel Xeon).", "r²SCAN+rVV10 force constants in VASP, 4 runs (99 to 104 atoms): 645 to 922 s each on 16 vCPUs (AMD EPYC).", "r²SCAN+rVV10 elastic constants in VASP, 6 runs (99 to 104 atoms): 843 to 1,816 s each on 16 vCPUs (AMD EPYC, Intel Xeon).", "HSE06 levels in VASP, 4 runs (99 to 104 atoms): 145 to 244 s each on 16 vCPUs (AMD EPYC, Intel Xeon).", "r²SCAN optical spectrum in VASP, 4 runs (99 to 104 atoms): 596 to 1,289 s each on 16 vCPUs (AMD EPYC, Intel Xeon).", "r²SCAN response to a field in VASP (again, by damped steps, as the Born charges had missed their sum rule) (104 atoms): 2,692 s on 16 vCPUs (AMD EPYC)."]}